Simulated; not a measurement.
{"formula": "Mg3Zn7Al2", "space_group": "R-3m", "property": "optical response and colour of a metal", "method": {"name": "r²SCAN", "program": "dft", "known_error": "In our tests on 21 metals, its reflectance near 633 nm missed the measured one by 4 percentage points in the median, but by 19 to 28 in copper, TiN and AuAl₂, and in an earlier test by 38 in VN."}, "notes": ["The spectrum is that of independent particles, without local fields or spin–orbit coupling. The free electrons' damping isn't calculated, but taken as 0.1 eV. The transitions between bands are smeared by 0.1 eV, and their lifetimes, which would smooth peaks and dips, are left out.", "A reflectance is a flat surface's at normal incidence, and the colour is that of its mirror reflection in daylight. They and ε are means over polarisations. The film is free-standing and has that mean ε, and the sunlight is AM1.5G. The sphere is far smaller than the wavelength, and a value for a range is a mean over photon energy. The dip is the lowest clear local minimum from 390 to 750 nm, and its place is only rough.", "The lowest plasmon is taken as the first energy at which ε₁ rises through zero with an ε₂ under 2, or under 5 if that zero is sharp. The strongest peak of energy loss can lie far higher. Over 8 eV ε₁ often grazes zero, so the plasmon can be many eV wide, and another zero could have counted. Its energy hasn't been tested against measurement."], "structure": {"cell": {"a": 5.193, "c": 25.239}, "sites": [["Mg", "3a", 0, 0, 0], ["Mg", "6c", 0, 0, 0.1425], ["Zn", "3b", 0, 0, 0.5], ["Zn", "18h", 0.1642, 0.8358, 0.2476], ["Al", "6c", 0, 0, 0.3335]], "relaxed_in": "r²SCAN", "starting_structure": "a calculated one from the Alexandria database"}, "values": {"unscreened_plasma_energy_of_free_electrons_eV": 6.02, "least_unscreened_plasma_energy_over_polarisations_eV": 5.75, "polarisation_of_plasmon_and_onset": "none, as they are those of the mean ε", "lowest_plasmon_eV": 12.78, "interband_onset_eV": null, "reflectance_percent": {"450 nm": 79, "550 nm": 77, "633 nm": 78, "650 nm": 79}, "permittivity_at_633_nm": {"ε1": -27, "ε2": 29}, "dip_in_reflectance": {"wavelength_nm": 560, "reflectance_percent": 77}, "interband_ε2": {"0.5 eV": 110, "0.75 eV": 93, "1 eV": 95, "1.25 eV": 72, "1.5 eV": 53, "2 eV": 28, "3 eV": 13, "5 eV": 1.9}, "plasmonic_quality_−ε1/ε2_at_633_nm": 0.93, "colour_CIELAB": {"L*": 90, "a*": 1, "b*": -1, "C*": 1}, "sunlight_absorbed_by_an_opaque_piece_percent": 20, "daylight_through_a_10_nm_film_percent": 11, "width_of_hyperbolic_range_eV": 0.0, "absorption_of_a_small_sphere_in_water_um2_per_um3": {"400 to 700 nm": 6.7, "700 to 1350 nm": 1.8}, "mean_interband_ε2_from_800_to_2500_nm": 84}, "ground_state": {"method": "r²SCAN", "program": "dft", "energy_above_hull_meV_per_atom": 62, "magnetic_order": "none"}, "notes_on_the_results": {"notes": ["The free electrons' plasma energy is 6.02 eV (6.2 across c and 5.7 along c). With the transitions between bands, the lowest plasmon lies at 12.78 eV, where the mean ε₁ rises through zero and ε₂, with the free electrons' part, is 0.46.", "The mean ε₂ of the transitions between bands is already over 1 at 0.3 eV, the lowest energy that is looked at, so no onset is given. A clear window, in which it stays under 1 just above the plasmon, is looked for only where the plasmon lies under 5 eV.", "At 633 nm, depending on the polarisation, it reflects 80% across c and 76% along c, a contrast of 4 points.", "The absorption of a small sphere of it in water has no strong, clear peak between 0.5 and 5 eV, but rises to 70 μm² per μm³ by 5 eV. The sphere's plasmon needs ε₁ near −3.5 and a small ε₂.", "From 0.82 eV to 1.03 eV, ε₁ is negative for one polarisation and positive for another. But to count as hyperbolic it has to be larger in size than ε₂ in both, and no such range is 0.05 eV wide. Within that stretch it comes nearest at 0.94 eV, where ε is −33 + 94i across c and 8.2 + 102i along c."]}, "run_times": {"this_property": ["r²SCAN single point with independent-particle optics (12 atoms, 338 k-points, 169-point k-mesh for the optics, 121 bands, k·p interpolation between the k-points): 98 s on 4 vCPUs (AMD EPYC)."]}}